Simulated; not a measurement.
{"formula": "AgIn(SO4)2", "space_group": "C2/m", "property": "elastic stiffness", "method": {"name": "r²SCAN, from the stresses under strains of about 1% with the atoms relaxed, at 0 K", "program": "dft", "known_error": "In our tests of r²SCAN on semiconductors and insulators without moments, the bulk modulus was typically 6% from the measured one (167 crystals), and the shear modulus 4%, mostly too high (57)."}, "notes": ["The constants are the independent ones, in Voigt's notation, with x along a and y in the plane of a and b.", "The first three moduli are a polycrystal's, as Hill's means of Reuss's and Voigt's bounds, and they give the sound speeds and the Debye temperature. The hydrostatic bulk modulus is a single crystal's, in the limit of zero pressure. The minimum conductivity is Cahill's estimate of what vibrations alone would carry in the same solid fully disordered, at high temperature, and isn't the crystal's.", "An elastically stable crystal can still have unstable vibrations.", "The remaining notes are on the crystal's structure and ground state.", "r²SCAN puts Cu's and Ag's filled d levels too high, so such a compound's gap is typically 0.8 to 1.5 eV too narrow, and can close."], "caution": "Some of these results are doubtful; see the notes after them.", "structure": {"cell": {"a": 8.226, "b": 5.336, "c": 7.407, "beta": 89.82}, "sites": [["Ag", "2a", 0, 0, 0], ["In", "2c", 0, 0, 0.5], ["S", "4i", 0.359, 0, 0.2761], ["O", "4i", 0.2519, 0, 0.4375], ["O", "4i", 0.2747, 0, 0.1057], ["O", "8j", 0.0336, 0.2733, 0.711]], "relaxed_in": "r²SCAN", "starting_structure": "a calculated one, made by putting other elements into a structure from the Materials Project or the Crystallography Open Database and relaxing it with the learned potential PET-OMat"}, "values": {"bulk_modulus_GPa": 42.9, "shear_modulus_GPa": 21.8, "young_modulus_GPa": 55.8, "poisson_ratio": 0.28, "elastically_stable": true, "elastic_constants_GPa": {"C11": 75.5, "C12": 38.7, "C13": 24.8, "C22": 140, "C23": 45.1, "C33": 63.0, "C44": 23.9, "C55": 16.2, "C66": 25.2, "C15": 15.1, "C25": 17.0, "C35": 16.4, "C46": 4.7}, "density_g_per_cm3": 4.24, "hydrostatic_bulk_modulus_GPa": 30.7, "bulk_modulus_bounds_GPa": [30.7, 55.1], "shear_modulus_bounds_GPa": [19.1, 24.4], "universal_anisotropy_index": 2.2, "bulk_over_shear_modulus": 1.97, "young_moduli_along_x_y_z_GPa": [56.7, 101, 39.7], "linear_compressibilities_along_x_y_z_per_TPa": [12.9, 1.69, 17.9], "longitudinal_sound_speed_km_per_s": 4.12, "transverse_sound_speed_km_per_s": 2.27, "mean_sound_speed_km_per_s": 2.53, "debye_temperature_K": 315, "minimum_lattice_thermal_conductivity_W_per_m_K": 0.85}, "ground_state": {"method": "r²SCAN", "program": "dft", "energy_above_hull_meV_per_atom": 4, "magnetic_order": "none"}, "notes_on_the_results": {"notes": ["The crystal is so anisotropic that its polycrystal's bulk modulus, and what follows from that, is only a rough guide."]}, "run_times": {"this_property": ["r²SCAN relaxation in a fixed cell for the elastic constants, 9 runs (12 atoms, 120 k-points): from 7 s (2 steps) to 26 s (6 steps) on 16 vCPUs, summing to 2.7 min."]}}